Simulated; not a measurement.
{"formula": "Ag2InSnS4", "space_group": "Pmn2_1", "property": "plasma frequency and Fermi velocity", "method": {"name": "r²SCAN+rVV10", "program": "The DFT code and BoltzTraP2 26.3.1", "known_error": "In our tests on 28 metals, its plasma frequencies missed the measured ones by 13% in the median and were mostly too high, most of all in the magnets Fe and FeSn, at 1.7 and 2.6 times the measured."}, "notes": ["BoltzTraP2 interpolated the bands from 250 irreducible k-points. The sums over the Fermi surface are at 300 K, without spin–orbit coupling. The plasma frequency is Drude's, unscreened. All electrons are taken to have one mean free path λ, which isn't calculated. Correlations that make electrons heavier are left out."], "caution": "Some of these results are doubtful; see the notes after them.", "values": {"plasma_frequency_eV": 2.6, "rms_fermi_velocity_1e5_m_per_s": 5.81, "resistivity_times_mean_free_path_1e-16_ohm_m2": 42.3, "lowest_plasma_frequency_eV": 0.62, "highest_plasma_frequency_eV": 4.39, "resistivity_times_mean_free_path_along_best_axis_1e-16_ohm_m2": 14.9, "resistivity_times_mean_free_path_along_worst_axis_1e-16_ohm_m2": 748}, "structure": {"cell": {"a": 8.763, "b": 6.887, "c": 6.528}, "sites": [["Ag", "4b", 0.2525, 0.1882, 0], ["In", "2a", 0, 0.662, 0.0014], ["Sn", "2a", 0, 0.3043, 0.5149], ["S", "2a", 0, 0.3224, 0.1294], ["S", "2a", 0, 0.6552, 0.6175], ["S", "4b", 0.236, 0.8284, 0.1103]], "relaxed_in": "r²SCAN+rVV10", "starting_structure": "a calculated one from the Alexandria database"}, "ground_state": {"method": "r²SCAN+rVV10", "program": "dft", "energy_above_hull_meV_per_atom": 124, "magnetic_order": "none"}, "notes_on_the_results": {"notes": ["The plasma frequency is 4.39 eV along a, 0.83 along b and 0.62 along c, with a root mean square of 2.60. On their own k-mesh, these sums have 0.19 states per eV and atom at the Fermi level.", "The resistivity times λ is 14.9 × 10⁻¹⁶ Ω m² along a, 412 along b and 748 along c, with a harmonic mean of 42.3.", "Its free electrons move almost only along one direction. Such a metal often opens a gap by a Peierls distortion, which needs a larger cell or less symmetry than the relaxation allows."]}, "run_times": {"this_property": ["r²SCAN+rVV10 single point with band energies, 5 runs (16 atoms, 120 k-points): from 22 s (bands at 45 k-points) to 65 s (bands at 320 k-points) on 16 vCPUs (AMD EPYC), summing to 3.6 min.", "BoltzTraP2, band interpolation and Boltzmann transport, 3 runs (16 atoms, 2 bands): from 2 s (108 irreducible k-points) to 3 s (250 irreducible k-points) on 4 vCPUs (AMD EPYC), summing to 8 s.", "Together these used 58 vCPU-minutes."]}}